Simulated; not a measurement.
{"formula": "Y3IrPt2Zn3", "space_group": "P-62m", "property": "relaxed structure and formation energy", "method": {"name": "r²SCAN", "program": "our DFT code", "known_error": "On alloys and other crystals with few anions or none in our tests, it missed measured formation enthalpies by 0.05 eV per atom and volumes by 1.5% on average. Its competing phases and elements may have used any of our builds. Put on one zero, their energies agreed within 0.13 meV per atom in nine of ten, but about one magnetic run in fifty ended in another state."}, "notes": ["A learned potential took the relaxation's first steps, and DFT finished it. No distortion of lower symmetry was looked for, except any that an order of spins or orbitals brings, so the crystal may be unstable against one.", "The values with spin–orbit coupling rest on a further run, with no atom moved. All the others leave it out. In our tests on six compounds, our DFT code and VASP differed by 0.01 eV per atom on average in the coupling's effect on the formation energy.", "The hull is built from a list of measured and predicted phases of these elements, in the same method. Most of those were relaxed by a learned potential and then loosely by DFT, which in a few left the potential's cell as it was.", "In our tests the cohesive energies of 22 transition metals missed by 0.4 eV per atom on average, and a compound carries its elements' errors in proportion.", "The states at the Fermi level are averaged over about 0.1 eV.", "The formation energy is relative to hcp Y (ferromagnetic in r²SCAN, unlike the real metal; the moments lower that metal by about 40 meV per Y atom), fcc Ir, fcc Pt and hcp Zn.", "Our list of phases has no other structure of this formula, so none was compared."], "structure": {"cell": {"a": 7.177, "c": 3.907}, "sites": [["Y", "3f", 0.4018, 0, 0], ["Ir", "1a", 0, 0, 0], ["Pt", "2d", "1/3", "2/3", 0.5], ["Zn", "3g", 0.7573, 0, 0.5]], "relaxed_in": "r²SCAN", "before_relaxation": {"source": "a calculated one from the Open Quantum Materials Database", "space_group": "P-62m", "cell": {"a": 7.204, "c": 3.948}, "sites": [["Y", "3f", 0.4027, 0, 0], ["Ir", "1a", 0, 0, 0], ["Pt", "2d", "1/3", "2/3", 0.5], ["Zn", "3g", 0.7567, 0, 0.5]]}}, "values": {"formation_energy_eV_per_atom": -0.929, "energy_above_hull_meV_per_atom": 14, "cohesive_energy_eV_per_atom": 4.85, "band_gap_eV": 0.0, "states_at_fermi_level_per_eV_per_atom": 0.55, "unenhanced_sommerfeld_coefficient_mJ_per_K2_per_mol_of_atoms": 1.29, "density_g_per_cm3": 9.96, "volume_Å3_per_atom": 19.37, "magnetic_order": "none", "formation_energy_with_spin_orbit_eV_per_atom": -0.909, "band_gap_with_spin_orbit_eV": 0.0, "states_at_fermi_level_with_spin_orbit_per_eV_per_atom": 0.55, "dimensions_of_bonding": 3, "is_polar": false, "nearest_neighbours_Å": {"Ir–Zn": 2.62, "Pt–Zn": 2.78, "Y–Ir": 2.88}, "neighbours": {"Y": "1 Ir at 2.88 Å, 4 Pt at 2.93 Å and 6 Zn (4 at 3.18 and 2 at 3.21 Å)", "Ir": "6 Zn at 2.62 Å and 3 Y at 2.88 Å", "Pt": "3 Zn at 2.78 Å and 6 Y at 2.93 Å", "Zn": "2 Ir at 2.62 Å, 2 Pt at 2.78 Å, 2 Zn at 3.02 Å and 6 Y (4 at 3.18 and 2 at 3.21 Å)"}, "shortest_distances_of_other_pairs_Å": {"Y–Y": 3.79, "Ir–Ir": 3.91, "Pt–Pt": 3.91}, "lowest_mixture_of_other_formulas": [{"formula": "YPtZn", "space_group": "Pnma", "share_of_atoms": 0.667, "formation_energy_eV_per_atom": -1.04, "structure_is_by_analogy": true}, {"formula": "YIrZn", "space_group": "Pnma", "share_of_atoms": 0.333, "formation_energy_eV_per_atom": -0.75, "structure_is_by_analogy": true}], "energy_above_that_mixture_meV_per_atom": 14}, "notes_on_the_results": {"notes": ["No lower state came from starting with parallel or opposed spins."]}, "run_times": {"relaxation_and_ground_state": ["The learned potential PET-MAD, first guess at the structure, which DFT may not use (9 atoms): 10 s on 4 vCPUs (Intel Xeon).", "Our DFT code, r²SCAN single point, 11 runs: from 10 s (9 atoms, 225 k-points, light settings) to 43 s (18 atoms, 5×5×5 k-mesh, spin-polarised, light settings) on 4 vCPUs (AMD EPYC), summing to 3.5 min.", "Our DFT code, r²SCAN single point, 3 runs (18 atoms, spin-polarised, light settings): from 21 s to 31 s (both of those: 180 k-points) on 16 vCPUs (AMD EPYC), summing to 75 s.", "Our DFT code, r²SCAN relaxation (9 atoms, 270 k-points, 4 steps): 25 s on 4 vCPUs (AMD EPYC).", "Our DFT code, r²SCAN single point with band energies (9 atoms, 360 k-points, bands at 128 k-points): 11 s on 16 vCPUs (AMD EPYC).", "Our DFT code, r²SCAN single point with density of states (9 atoms, 128 k-points, 1,024-point k-mesh for the density of states): 22 s on 4 vCPUs (AMD EPYC).", "Our DFT code, r²SCAN+SOC single point with density of states (9 atoms, 128 k-points, 1,024-point k-mesh for the density of states): 24 s on 16 vCPUs (AMD EPYC).", "Together these used 47 vCPU-minutes."]}}